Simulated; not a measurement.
{"material": "amorphous Si₀.₈B₀.₂O₀.₇₆N₀.₇₆ on GaN", "family": "amorphous insulators on GaN and silicon carbide", "design": {"channel": "GaN", "host": "Si", "guest": "B", "share": 0.2, "nitrogen": 0.5}, "what": "one cell of amorphous Si₀.₈B₀.₂O₀.₇₆N₀.₇₆", "formula": "B10N38O38Si40", "method": "Quenched from the melt with the learned potential PET-MAD, which also gave the vibrations, and relaxed with its cell in r²SCAN (our DFT code). The gap with vibrations is from one snapshot, so its difference from the gap at rest is noisy. A gap is at Γ. It passes over one filled level for every 20 anions, and up to as many empty ones that are spread over fewer than ten atoms. The optical permittivity is from r²SCAN in VASP.", "check_against_measurements": {"summary": "Barriers for holes were compared with 18 photoemission values from three groups, mostly of simple oxides on GaN. A change of insulator within one group's values was 0.63 eV off, against 1.03 eV for predicting no change, but among the metal oxides alone it was hardly better than predicting no change. Barriers for electrons failed the same check (1.6 eV off, no better than no change), and oxynitrides, the interface's own dipole and the other properties are unchecked.", "properties": {"barrier for holes": {"bar": "missed, with an error in a change of 0.63 eV, where 0.5 was allowed and predicting no change gives 1.03", "least_change_taken_as_resolved": "0.65 eV"}}, "failed": {"barrier for electrons": "an error in a change of 1.63 eV, against a bar of 0.50 and 1.60 for predicting no change"}}, "known_limit": "Against 12 measured cases on GaN and SiC, ten of this method's conduction edges were within about 0.8 eV, as often high as low. MgO's was about 3 eV too low, and that of an oxide of Al and Ti 1.5 eV too high. So a change in the barrier for electrons between insulators was no better than predicting none.", "caveats": ["By our own rule, a cell is partly crystallised if its cations' strongest Bragg peak is over half a perfect crystal's. Glassy ones have 0.15 to 0.4 of it, and some lie between.", "The hybrid's gaps of these glasses can miss those of real films by about 2 eV either way. Silica's is 9.9 eV against a measured 8.9 (Afanas'ev and Stesmans, 2000), and MgO's barriers on GaN are 2.3 eV for holes and 0.1 for electrons, against a measured 1.2 and 2.8 (Supardan and colleagues, 2019)."], "quench_ps": 13.8, "partly_crystallised": false, "density_g_cm3": 2.453, "optical_permittivity_zz": 2.877, "gap_ev": {"r2scan": 3.937, "hse06": 4.847, "dielectric_dependent_pbe0": 6.468, "dielectric_dependent_pbe0_with_vibrations": 6.251}, "cations": {"B": {"anions_around": 2.8, "median_bond_angstrom": 1.406}, "Si": {"anions_around": 3.975, "median_bond_angstrom": 1.682}}, "largest_force_left_ev_angstrom": 0.016, "structure_from_learned_potential": {"lattice_angstrom": [[11.699, 0.0, 0.0], [0.0, 11.699, 0.0], [0.0, 0.0, 11.699]], "sites_fractional": [["O", 0.3219, 0.54, 0.2461], ["N", 0.3059, 0.9007, 0.1988], ["Si", 0.8217, 0.2216, 0.929], ["O", 0.754, 0.7379, 0.9728], ["Si", 0.6269, 0.037, 0.9342], ["Si", 0.4212, 0.6446, 0.9808], ["O", 0.3034, 0.4129, 0.6651], ["Si", 0.2475, 0.2508, 0.0078], ["B", 0.609, 0.1702, 0.5777], ["O", 0.8086, 0.079, 0.6522], ["N", 0.4125, 0.1458, 0.1802], ["O", 0.021, 0.1975, 0.3269], ["Si", 0.6114, 0.614, 0.1556], ["B", 0.9999, 0.7324, 0.4788], ["N", 0.2494, 0.3813, 0.0776], ["Si", 0.039, 0.6913, 0.2292], ["N", 0.0261, 0.9668, 0.3367], ["Si", 0.357, 0.8548, 0.3392], ["N", 0.8059, 0.9585, 0.1988], ["B", 0.3178, 0.3045, 0.7021], ["N", 0.4757, 0.6404, 0.1179], ["O", 0.3847, 0.0569, 0.7644], ["N", 0.7601, 0.4828, 0.8612], ["Si", 0.0168, 0.8568, 0.0205], ["O", 0.3439, 0.5288, 0.9314], ["N", 0.7988, 0.3288, 0.0303], ["B", 0.4506, 0.7074, 0.6185], ["N", 0.9298, 0.7674, 0.1387], ["N", 0.3788, 0.1806, 0.9717], ["O", 0.4123, 0.3435, 0.2426], ["O", 0.2441, 0.9553, 0.6582], ["Si", 0.2439, 0.8133, 0.103], ["Si", 0.8749, 0.6908, 0.0161], ["O", 0.8297, 0.2764, 0.5587], ["O", 0.6991, 0.7251, 0.1792], ["N", 0.8009, 0.2735, 0.7911], ["B", 0.9412, 0.2339, 0.2535], ["Si", 0.7989, 0.5819, 0.7557], ["O", 0.1525, 0.1589, 0.062], ["O", 0.0046, 0.4679, 0.4066], ["N", 0.7166, 0.7066, 0.7514], ["N", 0.5719, 0.567, 0.2886], ["Si", 0.8709, 0.2066, 0.6742], ["O", 0.6898, 0.659, 0.4742], ["Si", 0.5314, 0.3371, 0.4603], ["O", 0.1122, 0.5374, 0.9139], ["N", 0.6086, 0.064, 0.5336], ["O", 0.22, 0.5155, 0.4819], ["Si", 0.6437, 0.7583, 0.8845], ["O", 0.1266, 0.0944, 0.8573], ["Si", 0.4362, 0.1616, 0.8347], ["N", 0.4987, 0.2139, 0.377], ["Si", 0.1308, 0.2203, 0.7918], ["O", 0.94, 0.6037, 0.7679], ["Si", 0.0559, 0.1023, 0.9773], ["Si", 0.7929, 0.7536, 0.4738], ["O", 0.1897, 0.3763, 0.3024], ["O", 0.9596, 0.198, 0.9388], ["O", 0.0021, 0.5607, 0.2138], ["N", 0.0565, 0.729, 0.3675], ["O", 0.0403, 0.8284, 0.5347], ["N", 0.1899, 0.318, 0.8873], ["N", 0.2432, 0.899, 0.4316], ["Si", 0.3412, 0.0352, 0.2413], ["Si", 0.0489, 0.6458, 0.8489], ["N", 0.405, 0.7276, 0.3491], ["N", 0.9684, 0.9943, 0.029], ["Si", 0.4819, 0.0766, 0.4394], ["Si", 0.6492, 0.7809, 0.6475], ["N", 0.8765, 0.1743, 0.1648], ["N", 0.1569, 0.8784, 0.9999], ["N", 0.7701, 0.4613, 0.6679], ["Si", 0.2559, 0.0082, 0.5321], ["Si", 0.6767, 0.5485, 0.3823], ["O", 0.1554, 0.7244, 0.804], ["Si", 0.8449, 0.0507, 0.0926], ["Si", 0.8003, 0.8109, 0.2107], ["Si", 0.2247, 0.4569, 0.9468], ["N", 0.7439, 0.8594, 0.567], ["O", 0.4209, 0.4137, 0.4804], ["O", 0.6718, 0.5154, 0.0811], ["N", 0.6568, 0.4196, 0.4473], ["Si", 0.1047, 0.8619, 0.4118], ["N", 0.979, 0.7442, 0.9334], ["N", 0.1396, 0.0946, 0.5006], ["B", 0.4458, 0.1276, 0.0611], ["Si", 0.1048, 0.0915, 0.3577], ["O", 0.3178, 0.8837, 0.8284], ["Si", 0.7739, 0.4696, 0.0027], ["Si", 0.3357, 0.4974, 0.5595], ["O", 0.4159, 0.2775, 0.7616], ["N", 0.4396, 0.9815, 0.3419], ["O", 0.8045, 0.5451, 0.3223], ["Si", 0.7491, 0.0049, 0.5484], ["N", 0.3091, 0.7369, 0.9981], ["N", 0.394, 0.6152, 0.6024], ["N", 0.5143, 0.8033, 0.632], ["O", 0.5344, 0.0514, 0.0397], ["N", 0.8969, 0.3494, 0.2351], ["O", 0.6395, 0.9051, 0.8874], ["O", 0.8794, 0.5555, 0.0343], ["N", 0.6007, 0.2822, 0.5894], ["Si", 0.2323, 0.8009, 0.8934], ["B", 0.845, 0.2926, 0.1367], ["B", 0.7736, 0.3949, 0.777], ["N", 0.0156, 0.2134, 0.6907], ["Si", 0.2922, 0.4109, 0.2141], ["N", 0.5285, 0.6854, 0.8985], ["O", 0.1188, 0.3204, 0.5063], ["O", 0.5734, 0.1294, 0.8421], ["O", 0.8192, 0.0367, 0.4324], ["N", 0.8289, 0.8198, 0.3523], ["N", 0.7574, 0.0948, 0.9785], ["O", 0.9034, 0.679, 0.5166], ["Si", 0.1361, 0.4245, 0.4212], ["B", 0.443, 0.234, 0.2643], ["N", 0.2289, 0.2194, 0.6839], ["O", 0.3758, 0.0807, 0.5291], ["B", 0.3148, 0.9668, 0.7495], ["Si", 0.1226, 0.2116, 0.5852], ["Si", 0.9243, 0.4786, 0.2951], ["Si", 0.4324, 0.6241, 0.2608], ["Si", 0.8775, 0.9588, 0.3334], ["Si", 0.7268, 0.3709, 0.5651], ["O", 0.1562, 0.7254, 0.1694], ["O", 0.2243, 0.0987, 0.2888]]}, "structure_after_r2scan": {"lattice_angstrom": [[11.41, -0.049, -0.244], [-0.049, 11.629, -0.242], [-0.244, -0.242, 12.109]], "sites_fractional": [["O", 0.3158, 0.5423, 0.2495], ["N", 0.3052, 0.899, 0.2012], ["Si", 0.8162, 0.214, 0.9262], ["O", 0.7522, 0.7411, 0.972], ["Si", 0.6197, 0.0306, 0.9373], ["Si", 0.421, 0.6395, 0.9846], ["O", 0.3325, 0.4068, 0.6529], ["Si", 0.2456, 0.2487, 0.0131], ["B", 0.6103, 0.1778, 0.5772], ["O", 0.8151, 0.0734, 0.6542], ["N", 0.4149, 0.1414, 0.1806], ["O", 0.0185, 0.203, 0.3277], ["Si", 0.6093, 0.6045, 0.1553], ["B", 0.0068, 0.7369, 0.4645], ["N", 0.2395, 0.38, 0.0858], ["Si", 0.0443, 0.6931, 0.2225], ["N", 0.0258, 0.9728, 0.3354], ["Si", 0.3612, 0.8575, 0.3381], ["N", 0.8053, 0.9588, 0.1971], ["B", 0.3298, 0.3073, 0.7053], ["N", 0.4705, 0.6372, 0.1209], ["O", 0.3729, 0.062, 0.7757], ["N", 0.7517, 0.4797, 0.8626], ["Si", 0.0188, 0.8548, 0.0209], ["O", 0.3377, 0.5226, 0.9428], ["N", 0.7976, 0.3248, 0.0245], ["B", 0.4518, 0.7187, 0.6268], ["N", 0.9301, 0.7679, 0.1408], ["N", 0.3803, 0.1837, 0.9803], ["O", 0.4125, 0.3438, 0.2413], ["O", 0.2471, 0.9588, 0.6484], ["Si", 0.2475, 0.8137, 0.0977], ["Si", 0.8713, 0.689, 0.021], ["O", 0.8247, 0.2701, 0.5665], ["O", 0.7013, 0.7165, 0.172], ["N", 0.7956, 0.2682, 0.7922], ["B", 0.9423, 0.237, 0.2484], ["Si", 0.7913, 0.5778, 0.7624], ["O", 0.1533, 0.1527, 0.0582], ["O", 0.0064, 0.4711, 0.4002], ["N", 0.7134, 0.7067, 0.7543], ["N", 0.5732, 0.5611, 0.2832], ["Si", 0.8695, 0.2051, 0.6793], ["O", 0.6922, 0.6564, 0.4677], ["Si", 0.5316, 0.3431, 0.4561], ["O", 0.104, 0.5307, 0.9228], ["N", 0.6135, 0.0707, 0.5313], ["O", 0.2209, 0.5172, 0.4895], ["Si", 0.6375, 0.7535, 0.8838], ["O", 0.126, 0.0897, 0.8537], ["Si", 0.4331, 0.166, 0.847], ["N", 0.4944, 0.2181, 0.3761], ["Si", 0.1343, 0.216, 0.7924], ["O", 0.9357, 0.5966, 0.7733], ["Si", 0.0556, 0.0939, 0.9701], ["Si", 0.7941, 0.755, 0.4666], ["O", 0.1939, 0.3722, 0.3118], ["O", 0.9562, 0.1875, 0.9328], ["O", 0.0074, 0.5603, 0.2115], ["N", 0.0631, 0.7345, 0.357], ["O", 0.0445, 0.8372, 0.5211], ["N", 0.1876, 0.3124, 0.8952], ["N", 0.2498, 0.9061, 0.4279], ["Si", 0.3424, 0.0359, 0.2427], ["Si", 0.0453, 0.6384, 0.8577], ["N", 0.4137, 0.7315, 0.3477], ["N", 0.967, 0.9898, 0.0275], ["Si", 0.4846, 0.0835, 0.4384], ["Si", 0.658, 0.7864, 0.6504], ["N", 0.8796, 0.1748, 0.1577], ["N", 0.1602, 0.8822, 0.9974], ["N", 0.7656, 0.4562, 0.6755], ["Si", 0.2608, 0.0148, 0.5304], ["Si", 0.6805, 0.544, 0.378], ["O", 0.1511, 0.7148, 0.8119], ["Si", 0.8446, 0.0472, 0.0918], ["Si", 0.7992, 0.8101, 0.2095], ["Si", 0.2174, 0.4506, 0.958], ["N", 0.7493, 0.8581, 0.5649], ["O", 0.4287, 0.433, 0.4704], ["O", 0.661, 0.5037, 0.0768], ["N", 0.6652, 0.4182, 0.4454], ["Si", 0.1077, 0.8697, 0.4051], ["N", 0.9786, 0.7355, 0.9431], ["N", 0.1444, 0.1044, 0.4987], ["B", 0.4446, 0.1234, 0.0647], ["Si", 0.1067, 0.0993, 0.359], ["O", 0.3065, 0.8811, 0.8174], ["Si", 0.7659, 0.4647, 0.9999], ["Si", 0.3448, 0.5025, 0.5602], ["O", 0.4198, 0.2827, 0.7799], ["N", 0.4447, 0.9851, 0.3416], ["O", 0.8056, 0.5458, 0.3149], ["Si", 0.7527, 0.0049, 0.5467], ["N", 0.3167, 0.7436, 0.9941], ["N", 0.3922, 0.6247, 0.6143], ["N", 0.5203, 0.8146, 0.6367], ["O", 0.5286, 0.0422, 0.0393], ["N", 0.8998, 0.352, 0.2262], ["O", 0.6268, 0.8988, 0.886], ["O", 0.8717, 0.5542, 0.0387], ["N", 0.5921, 0.2903, 0.5848], ["Si", 0.2333, 0.8019, 0.8929], ["B", 0.8479, 0.292, 0.1281], ["B", 0.7672, 0.39, 0.7797], ["N", 0.0175, 0.215, 0.6915], ["Si", 0.2874, 0.41, 0.22], ["N", 0.5278, 0.6709, 0.9034], ["O", 0.111, 0.3271, 0.5125], ["O", 0.5707, 0.1275, 0.8528], ["O", 0.8199, 0.0375, 0.4353], ["N", 0.8217, 0.8237, 0.3491], ["N", 0.7541, 0.0883, 0.9793], ["O", 0.9111, 0.6809, 0.4995], ["Si", 0.137, 0.4229, 0.4253], ["B", 0.4418, 0.2343, 0.2635], ["N", 0.231, 0.2289, 0.6887], ["O", 0.3835, 0.0882, 0.5297], ["B", 0.3078, 0.968, 0.7471], ["Si", 0.1223, 0.2197, 0.5883], ["Si", 0.9279, 0.4819, 0.2882], ["Si", 0.4327, 0.6245, 0.2597], ["Si", 0.8737, 0.963, 0.3333], ["Si", 0.7258, 0.3709, 0.5663], ["O", 0.1585, 0.7233, 0.1565], ["O", 0.2262, 0.1031, 0.2908]]}, "run_times": ["r²SCAN and HSE06 on the channel's crystal in our DFT code (4 atoms): 11 s on 16 vCPUs (Intel Xeon).", "melt, quench and vibrations of the glass with PET-MAD, 6 runs (126 atoms): 1,776 to 2,958 s each on 4 vCPUs (AMD EPYC).", "r²SCAN relaxation of the glass in our DFT code, with no result, 2 runs: 561 to 860 s each on 16 vCPUs (Intel Xeon).", "r²SCAN relaxation of the glass in our DFT code, 4 runs (126 atoms): 161 to 242 s each on 16 vCPUs (Intel Xeon).", "levels of the glass in our DFT code, once with HSE06 and twice with dielectric-dependent PBE0, 4 runs (126 atoms): 250 to 568 s each on 16 vCPUs (Intel Xeon).", "melt and quench of the insulator on the channel with PET-MAD, 10 runs (314 atoms): 845 to 1,310 s each on 16 vCPUs (AMD EPYC, Intel Xeon).", "r²SCAN relaxation of the stack in our DFT code, 10 runs (404 atoms): 379 to 2,230 s each on 16 vCPUs (Intel Xeon)."]}